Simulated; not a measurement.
{"formula": "RbBi2", "space_group": "Fd-3m", "property": "sound speeds, the Debye temperature, and rough estimates of the thermal conductivity", "method": {"name": "Christoffel's equation for sound, starting from the crystal as relaxed in revPBE+D3", "program": "dft", "run_in": "revPBE+D3", "by_quantity": ["Debye temperature, longitudinal speed of sound, transverse speed of sound: revPBE+D3, from the elastic constants"], "in_general": "The elastic constants, from strained cells in the ground state's own method, give the speeds and the Debye temperature. Cahill's model gives the conductivity of a glass, and Slack's formula a rough one for the crystal, with no scattering calculated and the anharmonicity guessed from Poisson's ratio. In our test on 51 measured crystals, with r²SCAN's elastic constants, Slack's was typically off by a factor of 2.6, either way. The ground state's own program gives the stresses. Our own scripts fit the elastic constants to them, and apply the published formulas."}, "structure": {"origin_choice": 2, "cell": {"a": 9.517}, "sites": [["Rb", "8a", 0.125, 0.125, 0.125], ["Bi", "16d", 0.5, 0.5, 0.5]], "relaxed_in": "revPBE+D3", "starting_structure": "a calculated one from the Materials Project"}, "values": {"longitudinal_sound_speed_of_a_polycrystal_in_km/s": 2.45, "shear_sound_speed_of_a_polycrystal_in_km/s": 1.2, "Debye_mean_of_the_sound_speeds_in_km/s": 1.35, "highest_sound_speed_in_any_direction_in_km/s": 2.46, "lowest_sound_speed_in_any_direction_in_km/s": 1.19, "acoustic_impedance_of_a_polycrystal_in_MRayl": 19.0, "Debye_temperature_from_the_elastic_constants_in_K": 122, "least_lattice_thermal_conductivity_at_300_K_by_Cahill's_model_in_W/(m_K)": 0.24, "lattice_thermal_conductivity_at_300_K_by_Slack's_formula_in_W/(m_K)": null}, "notes_on_the_results": {"notes": ["Sound, from the elastic constants by the DFT code's revPBE+D3: in a polycrystal 2.45 km/s lengthwise and 1.20 in shear, from a bulk modulus of 31.5 GPa, a shear modulus of 11.2 GPa and a density of 7.76 g/cm³. Its acoustic impedance is 19.0 MRayl.", "The three waves' speeds in km/s are 2.46, 1.19 and 1.19 along a. Over all directions they range from 1.19 to 2.46.", "Debye temperature: 122 K, from a mean speed of 1.35 km/s, which is over the single crystal's directions and weights the slowest waves most.", "Cahill's model gives 0.24 W/(m K) at 300 K for the conductivity that its lattice would have as a glass, which is roughly the least that it could have.", "In revPBE+D3 it is a metal, whose electrons carry and scatter heat, so Slack's estimate is left out."]}, "run_times": {"this_calculation": ["revPBE+D3 relaxation in a fixed cell for the elastic constants, 2 runs (6 atoms, 10×10×10 k-mesh, 3 steps): 15 to 26 s each on 16 vCPUs."]}}